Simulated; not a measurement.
{"formula": "V3Mn5", "space_group": "Cmmm", "property": "magnetic ground state among collinear orders", "method": {"name": "r²SCAN", "program": "dft", "known_error": "On metals of V to Ni other than oxides and halides in our tests, it told rightly whether a magnet has a net moment or is an antiferromagnet in 82 of 96, made strong magnets' net moments 14% too large on average, and gave moments to 13 of 22 that have no magnetic order. Its competing phases and elements may have used any of our builds. Put on one zero, their energies agreed within 0.13 meV per atom in nine of ten, but about one magnetic run in fifty ended in another state."}, "notes": ["The moments are spins alone, and a site's is that within a sphere whose radius is about 0.4 of its atom's shortest bond.", "A label such as V1 counts that element's sites, in the structure's order.", "The polarisation is averaged over about 0.1 eV.", "Moments that are too large can reverse the polarisation's sign, as they do in iron.", "In our tests r²SCAN made most magnetic metals' net moments too large, a few by over half. A weak moment can be several times too large, and even a large one may not be real.", "r²SCAN's large moments on V or Mn made several metals' volumes over 5% too large in our tests."], "caution": "Some of these results are doubtful; see the notes after them.", "structure": {"cell": {"a": 6.096, "b": 8.533, "c": 4.259}, "sites": [["V", "2a", 0, 0, 0], ["V", "4j", 0, 0.2591, 0.5], ["Mn", "2b", 0.5, 0, 0], ["Mn", "4e", 0.25, 0.25, 0], ["Mn", "4h", 0.2398, 0, 0.5]], "relaxed_in": "r²SCAN", "starting_structure": "a calculated one from the Alexandria database"}, "values": {"magnetic_order": "ferrimagnetic", "kind_of_order_is_decided_in_this_method": false, "net_moment_μB_per_formula_unit": 4.99, "magnetisation_T": 0.53, "site_moments_μB": {"V1": [-2.02, -2.21], "V2": -2.16, "Mn1": [3.67, -3.39], "Mn2": 3.19, "Mn3": 3.17}, "spin_polarisation_at_fermi_level_percent": 80, "list_of_orders": [{"order": "spins opposed in all of the Mn3–V1 pairs at 2.58 Å, all of the Mn3–V2 pairs at 2.60 Å and all of the Mn1–Mn2 pairs at 2.62 Å", "energy_meV_per_magnetic_atom": -12.0}, {"order": "the ground state's order (spins opposed in all of the Mn3–V1 pairs at 2.58 Å, all of the Mn3–V2 pairs at 2.60 Å and half of the Mn1–Mn2 pairs at 2.62 Å)", "energy_meV_per_magnetic_atom": -10.8}, {"order": "Mn opposed to V (spins opposed in all of the Mn3–V1 pairs at 2.58 Å, all of the Mn3–V2 pairs at 2.60 Å and none of the Mn1–Mn2 pairs at 2.62 Å)", "energy_meV_per_magnetic_atom": 0}]}, "ground_state": {"method": "r²SCAN", "program": "dft", "energy_above_hull_meV_per_atom": 5}, "notes_on_the_results": {"notes": ["By their coarse meshes of k-points, the list's energies can be several meV off.", "The magnetic order is undecided, since the lowest states are too close to rank with confidence. One of them has a net moment of 1.8 μB per formula unit, and the values are for another. Spins are opposed in all of the Mn3–V1 pairs at 2.58 Å and in all of the Mn3–V2 pairs at 2.60 Å.", "This is the lowest state found from 71 collinear starts. The list's distances and energies, per V or Mn atom, are from rougher runs with fewer k-points, on one structure close to the final one. With the two compared states relaxed and with the full k-points, this state lies 1.1 meV per V or Mn atom below the state that parallel spins led to. The order that is lowest in the list ends 0.3 meV per V or Mn atom above this one. Some spins of a parallel start turned over by themselves, so there is no relaxed parallel state to compare with. The list leaves out further states, from +343 up.", "In its magnetic order, a distortion shifts atoms by up to 0.04 Å, which is averaged out in the structure that is given."]}}